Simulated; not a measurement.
{"formula": "V4CNS2", "space_group": "P-3m1", "property": "orbital make-up of the electronic states", "method": {"name": "r²SCAN, with Löwdin's projections of the states", "program": "our DFT code", "known_error": "In our tests on 61 crystals, our DFT code and VASP agreed within 0.05 eV on a centre and 1 point on a share nine times in ten, but another choice of orbitals often changes a share by 10 to 60% of itself, and typically moves a centre by 0.1 eV, or by 0.3 for an early metal's d and 0.7 for a metal's p."}, "notes": ["Our DFT code projects the states on free atoms' orbitals, made orthogonal by Löwdin's method, and our own script averages over energy, so counts and shares are approximate.", "A shell's centre is the mean energy of the middle 80% of its filled states, over all its element's atoms, and its marks are the means around their 10% and 90% points. Its count includes its share of the bonds, so a formally empty shell has one too.", "What a shell has below the lowest energy that is counted, as in the 2s bands of N, O and F, is left out, so its count can be short.", "Energies are from the Fermi level, and states are counted down to −12 eV. A shell may have gaps between its marks, so its centre is a mean and needn't be a level. Weight in a distant band can pull a mark far out, and the centre too.", "Densities of states are of both spins, and are converged to about 5%, except beside narrow peaks and in dips. Those at the Fermi level are averaged over about 0.1 eV, so beside a steep edge they take in its tail.", "The rest of the states lies in shells that aren't named, such as most elements' outer s, or in no orbital, as between the atoms. Most metals' empty p shells aren't projected on, so their neighbours' counts and shares take in part of that weight.", "The remaining notes are on the crystal's structure and ground state.", "r²SCAN can give a metal moments that are too large, or that the real one lacks, and can choose the wrong order."], "structure": {"cell": {"a": 3.154, "c": 10.682}, "sites": [["V", "2d", "1/3", "2/3", 0.0911], ["V", "2d", "1/3", "2/3", 0.408], ["C", "1a", 0, 0, 0], ["N", "1b", 0, 0, 0.5], ["S", "2d", "1/3", "2/3", 0.753]], "relaxed_in": "r²SCAN", "starting_structure": "a calculated one from the Open Quantum Materials Database"}, "values": {"filled_shells": {"V 3d": {"electrons_per_atom": 3.7, "centre_eV": -2.74, "lower_mark_eV": -6.1, "upper_mark_eV": -0.3}, "C 2p": {"electrons_per_atom": 3.3, "centre_eV": -4.59, "lower_mark_eV": -6.5, "upper_mark_eV": -3.2}, "N 2p": {"electrons_per_atom": 4.2, "centre_eV": -5.59, "lower_mark_eV": -7.1, "upper_mark_eV": -3.7}, "S 3p": {"electrons_per_atom": 4.6, "centre_eV": -5.13, "lower_mark_eV": -7.3, "upper_mark_eV": -2.6}}, "states_at_the_fermi_level_per_eV_per_atom": 0.94, "mean_states_per_eV_per_atom_in_ranges_from_the_fermi_level": {"−1.5 to 0 eV": 0.49, "−0.3 to 0 eV": 0.84, "0 to 0.3 eV": 0.58, "0 to 1.5 eV": 0.8}, "shares_at_the_fermi_level_percent": {"V 3d": 89, "S 3p": 4, "N 2p": 4, "C 2p": 1, "the rest": 2}, "states_at_the_fermi_level_per_eV_per_atom_of_its_element": {"V 3d": 1.68, "C 2p": 0.066, "N 2p": 0.27, "S 3p": 0.17}}, "ground_state": {"method": "r²SCAN", "program": "our DFT code", "energy_above_hull_meV_per_atom": 158, "magnetic_order": "antiferromagnetic"}, "notes_on_the_results": {"notes": ["Within 1.5 eV of the Fermi level the density of states, per eV and atom and averaged over about 0.1 eV, is highest (1.13) at +0.95 eV. It stays above half of that from +0.43 to +1.43 eV. Within 1.5 eV of the Fermi level it is lowest (0.32) at −0.95 eV."]}, "run_times": {"this_property": ["Our DFT code, r²SCAN single point with density of states (16 atoms, 507 k-points, 1,728-point k-mesh for the density of states, spin-polarised): 54 s on 16 vCPUs (Intel Xeon)."]}}